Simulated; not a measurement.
{"formula": "ZnFe2AsO4", "space_group": "C2/c", "property": "Bader charges", "method": {"name": "r²SCAN+U (U = 2.5 eV on Fe), with Bader's analysis of the density", "program": "our DFT code", "known_error": "In our tests on over 100 crystals, our DFT code's and VASP's mean charges of an element differed by 0.01 e in the median, and by about 0.3 e at most, in perchlorates, where our DFT code's match a calculation with all the electrons."}, "notes": ["A Bader charge is not an oxidation state: in a salt it's usually smaller, and in an alloy it also counts how the atoms share the space.", "Our own script averages the atoms' charges, and gives any maximum of the density on a bond between two like atoms of a non-metal or metalloid to those atoms.", "Electrons between the atoms, as in an electride, count as an atom's unless the density has a maximum there.", "The remaining notes are on the crystal's structure and ground state.", "r²SCAN+U can choose the wrong magnetic order, or give one to a crystal that really has none."], "caution": "The crystal's structure or ground state is in some doubt; see the notes after the results.", "values": {"mean_charges_e": {"Zn": 1.26, "Fe": 1.43, "As": 1.1, "O": -1.31}, "mean_basin_volumes_Å3": {"Zn": 10.5, "Fe": 9.6, "As": 14.5, "O": 11.7}}, "structure": {"cell": {"a": 8.194, "b": 8.766, "c": 6.037, "beta": 122.92}, "sites": [["Zn", "4c", 0.25, 0.25, 0], ["Fe", "4a", 0, 0, 0], ["Fe", "4d", 0.25, 0.25, 0.5], ["As", "4b", 0, 0.5, 0], ["O", "8f", 0.0366, 0.2588, 0.0343], ["O", "8f", 0.2067, 0.0224, 0.3865]], "relaxed_in": "r²SCAN+U (U = 2.5 eV on Fe)", "starting_structure": "a calculated one from the Alexandria database"}, "ground_state": {"method": "r²SCAN+U", "program": "our DFT code", "energy_above_hull_meV_per_atom": 389, "magnetic_order": "antiferromagnetic"}, "notes_on_the_results": {"notes": ["The remaining notes are on the crystal's structure and ground state.", "The crystal comes out as a metal with its U, which suits insulators: a U favours moments, and an order of charges or orbitals that would open a gap can be missed."]}, "run_times": {"this_property": ["Our DFT code, r²SCAN+U single point with Bader charges (16 atoms, 480 k-points, spin-polarised): 1.9 min on 16 vCPUs (AMD EPYC)."]}}